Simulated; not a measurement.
{"formula": "BaSc4In5", "space_group": "P4/mmm", "property": "electric field gradients and quadrupole couplings", "method": {"name": "r²SCAN", "program": "dft", "known_error": "In our tests on 74 crystals, 83 quadrupole couplings of various elements lay typically 10% from the measured ones, and within 25% four times in five, though small ones can be far off."}, "notes": ["The gradients are for atoms at rest. Vzz is the tensor's principal value of largest size. A coupling is the size of eQVzz/h, for the isotope's tabulated quadrupole moment Q (Stone, IAEA, INDC(NDS)-0833, 2021). A site's number counts its element's sites in the structure's order.", "Spin–orbit coupling is left out, which can move the gradients at and beside In. In our tests it moved some heavy elements' by next to nothing, and Bi's in Bi₂Se₃ by over half."], "caution": "Some of these results are doubtful; see the notes after them.", "structure": {"cell": {"a": 3.663, "c": 18.592}, "sites": [["Ba", "1a", 0, 0, 0], ["Sc", "2g", 0, 0, 0.2266], ["Sc", "2g", 0, 0, 0.409], ["In", "1d", 0.5, 0.5, 0.5], ["In", "2h", 0.5, 0.5, 0.1373], ["In", "2h", 0.5, 0.5, 0.3182]], "relaxed_in": "r²SCAN", "starting_structure": "a calculated one from the Alexandria database"}, "values": {"sites": {"Ba": {"Vzz_1e21_V_per_m2": -12.1, "asymmetry": 0.0, "isotope": "137Ba", "quadrupole_coupling_size_MHz": 69.3, "highest_NQR_line_MHz": 34.6}, "Sc1": {"Vzz_1e21_V_per_m2": 0.87, "asymmetry": 0.0, "isotope": "45Sc", "quadrupole_coupling_size_MHz": 4.64, "highest_NQR_line_MHz": 0.994}, "Sc2": {"Vzz_1e21_V_per_m2": -0.66, "asymmetry": 0.0, "isotope": "45Sc", "quadrupole_coupling_size_MHz": 3.5, "highest_NQR_line_MHz": 0.751}, "In1": {"Vzz_1e21_V_per_m2": 0.57, "asymmetry": 0.0, "Vzz_axis": "along c (towards a neighbouring In)", "isotope": "115In", "quadrupole_coupling_size_MHz": 10.7, "highest_NQR_line_MHz": 1.78}, "In2": {"Vzz_1e21_V_per_m2": -2.97, "asymmetry": 0.0, "Vzz_axis": "along c (towards a neighbouring In)", "isotope": "115In", "quadrupole_coupling_size_MHz": 55.5, "highest_NQR_line_MHz": 9.25}, "In3": {"Vzz_1e21_V_per_m2": 2.31, "asymmetry": 0.0, "Vzz_axis": "along c (towards a neighbouring In)", "isotope": "115In", "quadrupole_coupling_size_MHz": 43.1, "highest_NQR_line_MHz": 7.19}}}, "ground_state": {"method": "r²SCAN", "program": "dft", "energy_above_hull_meV_per_atom": 64, "magnetic_order": "none"}, "notes_on_the_results": {"notes": ["By Löwdin's projections, In1's p orbital along the axis of Vzz holds 0.82 electrons, and the two across it 0.85 each on average; In2's p orbital along the axis of Vzz holds 0.78 electrons, and the two across it 0.76 each on average; In3's p orbital along the axis of Vzz holds 0.79 electrons, and the two across it 0.86 each on average. These counts move charge from anions to cations, so they compare only between sites with like neighbours, and to about 0.03 electron. In our tests an imbalance of under 0.2 electron followed the gradient poorly.", "At Ba, Sc1 and Sc2, a coarser mesh of k-points may change the gradient by up to a quarter, or by 0.04 × 10²¹ V/m² where it is small."]}, "run_times": {"this_property": ["r²SCAN single point with electric field gradients, 2 runs (10 atoms): 10 s (864 k-points) and 18 s (1,536 k-points) on 16 vCPUs (AMD EPYC).", "r²SCAN single point (10 atoms, 392 k-points): 31 s on 4 vCPUs (AMD EPYC).", "Together these used 9.5 vCPU-minutes."]}}